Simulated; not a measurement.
{"formula": "CoPt", "space_group": "C2/m", "property": "magnetic ground state among collinear orders", "method": {"name": "r²SCAN", "program": "dft", "known_error": "On metals of V to Ni other than oxides and halides in our tests, it told rightly whether a magnet has a net moment or is an antiferromagnet in 82 of 96, made strong magnets' net moments 14% too large on average, and gave moments to 13 of 22 that have no magnetic order. Its competing phases and elements may have used any of our builds. Put on one zero, their energies agreed within 0.13 meV per atom in nine of ten, but about one magnetic run in fifty ended in another state."}, "notes": ["The moments are spins alone, and a site's is that within a sphere whose radius is about 0.4 of its atom's shortest bond.", "The values with spin–orbit coupling rest on a further run, with no atom moved and the spins started along c. All the others leave it out.", "Moments that are too large can reverse the polarisation's sign, as they do in iron.", "r²SCAN puts the magnetic metals Cr, Fe and Co too low in energy beside many of their compounds, so one that has been made can seem unstable, most of all where that element is among its competing phases.", "In our tests r²SCAN made most magnetic metals' net moments too large, a few by over half. A weak moment can be several times too large, and even a large one may not be real."], "caution": "Some of these results are doubtful; see the notes after them.", "values": {"magnetic_order": "ferromagnetic", "kind_of_order_is_decided_in_this_method": true, "net_moment_μB_per_formula_unit": 2.44, "magnetisation_T": 1.07, "site_moments_μB": {"Co": 2.16, "Pt": 0.42}, "spin_polarisation_at_fermi_level_percent": -63, "with_spin_orbit": {"sizes_of_spin_moments_μB": {"Co": 2.15, "Pt": 0.41}, "net_spin_moment_μB_per_formula_unit": 2.42}, "without_it_on_the_same_k_points": {"sizes_of_spin_moments_μB": {"Co": 2.17, "Pt": 0.42}, "net_spin_moment_μB_per_formula_unit": 2.44}, "list_of_orders": [{"order": "parallel spins", "energy_meV_per_magnetic_atom": 0}, {"order": "spins opposed in none of the Co–Co pairs at 2.55 Å, all at 2.94 Å and none at 3.64 Å", "energy_meV_per_magnetic_atom": 95}, {"order": "spins opposed in none of the Co–Co pairs at 2.55 Å, none at 2.94 Å and all at 3.64 Å", "energy_meV_per_magnetic_atom": 121}, {"order": "spins opposed in none of the Co–Co pairs at 2.55 Å, all at 2.94 Å and all at 3.64 Å", "energy_meV_per_magnetic_atom": 123}, {"order": "spins opposed in all of the Co–Co pairs at 2.55 Å, all at 2.94 Å and none at 3.64 Å", "energy_meV_per_magnetic_atom": 178}]}, "measured": ["Measured on CoPt (CuAuI type, P4/mmm): ordered moment 1.6 μB (for Co, ordered).", "Measured on CoPt (CuAuI type, P4/mmm): ordered moment 0.25 μB (for Pt, ordered).", "Measured on CoPt (P4/mmm): ordered moment 1.7 μB (for Co, on a powder).", "Measured on CoPt (CuAuI type, P4/mmm): ordered moment 0.25 μB (for Pt, atomically ordered).", "Measured on CoPt (P4/mmm): ordered moment 0.25 μB (powder, for Pt, neutron diffraction).", "Measured on CoPt (L1_0, P4/mmm): saturation magnetisation 0.99 T (298 K).", "Measured on CoPt (L1_0, P4/mmm): saturation magnetisation 1.01 T.", "Measured on CoPt (L1_0, P4/mmm): saturation magnetisation 1.01 T (298 K).", "Measured on CoPt (L1_0, P4/mmm): saturation moment per atom 0.95 μB (sample only partially ordered, neutron diffraction).", "Measured on CoPt (tetragonal, P4/mmm): saturation moment per atom 1.18 μB (low temperature).", "Measured on CoPt (CuAu type, P4/mmm): saturation moment per atom 1 μB (0 K, ordered state)."], "structure": {"cell": {"a": 9.505, "b": 2.678, "c": 4.575, "beta": 114.11}, "sites": [["Co", "4i", 0.1347, 0, 0.309], ["Pt", "4i", 0.3827, 0, 0.2011]], "relaxed_in": "r²SCAN", "starting_structure": "a calculated one from the Alexandria database"}, "ground_state": {"method": "r²SCAN", "program": "dft", "energy_above_hull_meV_per_atom": 54}, "notes_on_the_results": {"notes": ["By their coarse meshes of k-points, the list's energies can be several meV off.", "The polarisation is averaged over about 0.1 eV, and is negative since it favours the minority spin.", "Another structure of this formula, a measured one (COD 1525472) in space group P4/mmm, lies 52 meV per atom below the crystal.", "This is the lowest state found from 15 collinear starts. The list's distances and energies, per Co, are from rougher runs with fewer k-points, on the structure relaxed from parallel spins. One opposed order ends in a cell of another shape, which differs from this one by a strain of up to 9%, and lies 26 meV per Co above this state. That isn't a coupling of the spins. The list leaves out further states, from +169 up."]}}